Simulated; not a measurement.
{"property": "how strain changes a hop's barrier", "host": "hexagonal La2O3", "formula": "La2O3", "defect": "Zn on a site of La paired with a vacancy of La", "symbol": "Zn_La–v_La", "method": "Plane-wave PAW DFT, in a supercell of 120 sites with one k-point away from Γ, Gaussian smearing of 0.01 eV and no symmetry, at 0 K and without vibrations, dispersion or spin–orbit coupling. The starts are the lowest form and the highest saddle of the lowest path for long-range travel that a search with elastic bands had found in r²SCAN, without strain and with an older build. That path keeps the vacancy within 5.6 Å of the guest. r²SCAN relaxed the atoms to 0.005 eV/Å without strain, and to 0.01 at each strain of the series. The saddle, to twice those forces, came from a minimum-mode search that tested its curvature and order once but not its ends, and was mostly followed by relaxations across that mode and our own Newton steps along it. HSE06, PBEsol and DD-r²SCAN each moved the atoms again, without strain. Each method has its own lattice and elastic constants, and its cutoff's middle is 570 eV in r²SCAN, 510 eV in HSE06, 510 eV in PBEsol and 570 eV in DD-r²SCAN. DD-r²SCAN is a dielectric-dependent global hybrid on r²SCAN, whose 22.5% of exact exchange is the inverse of r²SCAN's optical permittivity. Each relaxed cell was searched for lower electronic states. A strained one starts from the unstrained structure and magnetic order, so another form may come lower under strain. Dipoles come from the stress less the perfect supercell's, averaged over the defect's own symmetry. Charged formation energies have Kumagai and Oba's correction, with r²SCAN's static permittivity and its slope in the strain. Their dipoles take the band edge's own slope, in place of the program's estimated offset. A barrier is a plain difference of energies.", "known_error": "This kind missed its check against measurements. The main methods missed five measured migration volumes, all small, by 93% of their mean size on average. Only one was in a host with a gap, germanium, where r²SCAN has the right sign but over twice the size. No saddle's anisotropy was checked. A migration volume can depend on the supercell's size, mostly in oxides and Ge. In r²SCAN a larger supercell changed 13 of 77 migration volumes by over 10% and 0.5 Å³, with a median of 19% among those. Ten of them were among the 32 in oxides, and two among the five in Ge.", "definitions": "Strain and stress are positive in tension. The conventional cell's a lies along x and its b in the plane of x and y, and tensors are listed as xx, yy, zz, yz, xz and xy. The elastic dipole is minus the formation energy's slope in the strain, with the atoms' chemical potentials fixed. The relaxation volume is that energy's slope in the pressure, where 1 Å³ is 6.24 meV/GPa. It's the crystal's change of volume at a fixed number of sites. An atom's listed neighbours are only its nearest, and may leave out bonds that are over about a tenth longer. So these volumes and the series leave out the new site that a vacancy's atom may take elsewhere, which its formation volume and enthalpy would include. A charged defect's values depend on where its electrons go, and have the Fermi level tied to the valence band's top unless they name the conduction band. Where a strain splits either edge, dipoles and slopes take its mean. In this host two valleys of the valence band's top are nearly level, so its slope is a blend of theirs. The barrier is the saddle's energy over the lowest form's, which needn't lie beside it, and leaves out the defect's formation. The migration dipole is the saddle's less the mean over the lowest form's orientations, and a positive migration volume means that pressure raises the barrier. Under biaxial strain the crystal is a film on the named plane with a free face, and under uniaxial stress a bar along the named direction with free sides, both by linear elasticity. Slopes are for the printed orientation under each equivalent plane or direction. The series takes at each sign the one that lowers the energy most, as if the defect could turn, and does so for the form and the saddle separately, so it gives the easiest copy of this hop, which needn't be enough for long-range travel. The barrier's slopes hold only while a strain splits the lowest form's orientations by less than kT.", "notes": ["The guest and the vacancy have formal charges of one sign, so the pair may not stay together.", "Another form lay within 0.15 eV of the lowest, and could fall below it under strain.", "This charge needn't be the stable one at a given Fermi level.", "Without strain, one such path runs only within one plane, or any equivalent one, and the search found none as low that spreads further.", "In r²SCAN the correction for the charge's images gives +7 Å³ of the relaxation volume of the lowest form, which is less sure for that.", "HSE06 has no value for the saddle, since an atom moved 0.40 Å from r²SCAN's structure.", "DD-r²SCAN has no value for the saddle, since the search left this saddle.", "In r²SCAN the correction for the charge's images gives +7 Å³ of the relaxation volume of the saddle, which is less sure for that.", "The series has no value for the saddle at a volume change of +1.5%, a biaxial strain of -2% and a biaxial strain of -1%, since the search left this saddle."], "host_crystal": {"space_group": "P-3m1", "a_b_c_Å": {"r²SCAN": [3.935, 3.935, 6.127], "HSE06": [3.919, 3.919, 6.139], "PBEsol": [3.906, 3.906, 6.041], "DD-r²SCAN": [3.923, 3.923, 6.111]}, "volume_per_atom_Å3": {"r²SCAN": 16.43, "HSE06": 16.33, "PBEsol": 15.97, "DD-r²SCAN": 16.29}, "bulk_modulus_GPa": {"r²SCAN": 116, "HSE06": 117, "PBEsol": 117, "DD-r²SCAN": 121}, "elastic_constants_in_r²SCAN_GPa": {"C11": 212, "C12": 127, "C13": 85, "C14": 31, "C24": -31, "C33": 134, "C44": 64, "C56": 31, "C66": 43}, "band_gap_eV": {"r²SCAN": 4.23, "HSE06": 5.28, "PBEsol": 3.77, "DD-r²SCAN": 6.05}, "gap_under_pressure_meV_per_GPa": {"r²SCAN": 1.8, "HSE06": 5.2, "PBEsol": 2.1, "DD-r²SCAN": 3.0}}, "lowest_form": {"charge": -4, "net_spin_μB": 0, "structure_in_r²SCAN": {"point_group_within_0.1_Å": "m", "in_words": "One Zn has 4 O at 1.96 to 2.07 Å, and lies 0.75 Å from a site of La, which in the perfect crystal has 7 neighbours at a mean 2.53 Å. A site of La, which in the perfect crystal has 7 neighbours at a mean 2.53 Å, is empty, with 1 O at 2.30 Å, 2 O at 2.50 Å and 4 O at 3.06 to 3.13 Å from its middle. The host's other largest moves are O by 0.73 Å, O by 0.39 Å, O by 0.39 Å and O by 0.36 Å.", "nearest_atoms_Å": ["Zn 0.00 -1.06 -1.19", "O 0.00 0.76 -1.93", "O 0.00 -1.21 0.82", "O -1.74 -2.18 -1.29", "O 1.74 -2.18 -1.29", "O -2.07 2.25 0.46", "O 2.08 2.25 0.46", "O 0.00 3.65 2.81", "O 2.27 -0.18 2.85", "O -2.27 -0.18 2.85", "O -2.31 -0.06 -3.61", "O 2.31 -0.06 -3.61"]}, "Bader_charges_and_volumes_in_r²SCAN": "Zn +1.27 e and 12.7 Å³; the perfect host's La +2.09 e and 18.8 Å³; the perfect host's O -1.39 e and 14.8 Å³", "elastic_dipole_eV": {"r²SCAN": [5.9, 2.2, -0.1, 2.1, 0.0, 0.0], "HSE06": [6.1, 2.2, 4.5, 1.9, 0.0, 0.0], "PBEsol": [1.9, -1.3, 3.9, 2.1, 0.0, 0.0], "DD-r²SCAN": [4.3, 0.4, 2.2, 2.1, 0.0, 0.0]}, "relaxation_volume_Å3": {"r²SCAN": 2.0, "HSE06": 5.9, "PBEsol": 3.6, "DD-r²SCAN": 3.0}, "relaxation_volume_with_the_Fermi_level_at_the_conduction_band_Å3": {"r²SCAN": 0.8, "HSE06": 2.6, "PBEsol": 2.3, "DD-r²SCAN": 1.1}}, "saddle": {"charge": -4, "net_spin_μB": 0, "structure_in_r²SCAN": {"point_group_within_0.1_Å": "1", "in_words": "One Zn has 4 O at 1.97 to 2.04 Å, and lies 0.42 Å from a site of La, which in the perfect crystal has 7 neighbours at a mean 2.53 Å. One O has 1 Zn at 2.00 Å, 1 La at 2.29 Å and 2 La at 2.44 to 2.53 Å, and lies 1.02 Å from a site of O, which in the perfect crystal has 4 neighbours at a mean 2.39 Å. One La lies between the sites, with 2 O at 2.28 to 2.29 Å, 2 O at 2.56 to 2.60 Å, 2 O at 2.80 to 2.83 Å and 1 Zn at 3.17 Å. A site of La, which in the perfect crystal has 7 neighbours at a mean 2.53 Å, is empty, with 1 O at 1.97 Å, 2 O at 2.23 to 2.32 Å, 3 O at 3.00 to 3.15 Å and 1 O at 3.40 Å from its middle. A site of La, which in the perfect crystal has 7 neighbours at a mean 2.53 Å, is empty, with 2 O at 2.13 to 2.19 Å, 1 O at 2.62 Å, 3 O at 2.95 to 3.10 Å and 1 O at 3.46 Å from its middle. The host's other largest moves are O by 1.01 Å, O by 0.57 Å, O by 0.51 Å and O by 0.50 Å.", "nearest_atoms_Å": ["Zn 0.59 -2.09 -0.54", "O 0.69 -0.20 -1.22", "La -0.45 0.70 0.55", "O 0.39 -1.60 1.44", "O 2.31 -3.04 -0.41", "O -1.16 -3.10 -0.38", "O -2.91 0.23 0.05", "O -1.24 3.33 0.00", "O 2.23 1.35 1.18", "O -1.43 1.36 2.50", "La 0.49 0.15 -3.62", "La 2.65 1.38 -1.12", "O 3.01 -0.94 -2.65", "O -3.60 2.60 -2.49", "O 0.74 2.69 -2.53", "O 2.81 -1.03 3.69", "O -1.74 -1.15 -2.75", "O 0.82 2.88 3.79", "O -1.59 -1.29 3.88"]}, "Bader_charges_and_volumes_in_r²SCAN": "Zn +1.25 e and 11.7 Å³; O -1.34 e and 14.5 Å³; La +2.11 e and 21.2 Å³", "elastic_dipole_eV": {"r²SCAN": [5.3, 0.4, 6.8, 5.0, -4.9, -0.1], "PBEsol": [1.7, -3.5, 11.0, 4.8, -5.1, -0.1]}, "relaxation_volume_Å3": {"r²SCAN": 7.4, "PBEsol": 9.3}, "relaxation_volume_with_the_Fermi_level_at_the_conduction_band_Å3": {"r²SCAN": 6.2, "PBEsol": 8.0}}, "hop": {"largest_moves_between_its_ends": "La by (2.0, -1.1, 3.0) Å, O by (0.1, 0.0, 0.9) Å and O by (0.2, -0.1, 0.8) Å", "barrier_eV": {"r²SCAN": 1.39, "PBEsol": 1.46}, "migration_dipole_eV": {"r²SCAN": [1.4, -3.6, 6.9, 5.0, -4.9, -0.1], "PBEsol": [1.5, -3.8, 7.2, 4.8, -5.1, -0.1]}, "migration_volume_Å3": {"r²SCAN": 5.5, "PBEsol": 5.9}, "slopes_of_the_barrier": {"meV_per_%_of_biaxial_strain": {"(0 0 1)": {"r²SCAN": 110, "PBEsol": 116}}, "meV_per_%_of_strain_under_uniaxial_stress": {"[1 0 0]": {"r²SCAN": 21, "PBEsol": 16}, "[1 1 0]": {"r²SCAN": -12, "PBEsol": -4}, "[0 1 0]": {"r²SCAN": 54, "PBEsol": 57}}}, "classical_rates_with_an_assumed_prefactor_of_1e13_per_s": {"at_400_°C": {"log10_of_hops_per_s": {"r²SCAN": 2.6, "PBEsol": 2.1}, "factor_at_1_GPa_of_pressure": {"r²SCAN": 0.55, "PBEsol": 0.53}, "range_of_the_methods_in_decades": 0.5}}}, "agreement_of_the_methods": "Each of the defect's volumes and slopes has 2 to 4 methods. Of the 9 that aren't close to zero, they agree on every sign, and their range is a median 23% of the largest size.", "series_in_r²SCAN": {"hydrostatic_pressure": {"volume_change_%": [-1.5, 0.0, 1.5], "pressure_GPa": [1.79, 0.0, -1.68], "lowest_form": {"mean_distance_from_Zn_to_its_4_nearest_O_Å": [2.024, 2.031, 2.039], "mean_distance_from_an_empty_site_of_La_to_its_neighbours_Å": [2.775, 2.804, 2.835]}, "saddle": {"mean_distance_from_Zn_to_its_4_nearest_O_Å": [2.006, 2.011, null], "mean_distance_from_an_empty_site_of_La_to_its_neighbours_less_any_that_has_left_its_site_Å": [2.737, 2.76, null]}, "barrier_eV": [1.441, 1.385, null]}, "biaxial_strain_on_(0 0 1)": {"strain_%": [-2.0, -1.0, 0.0, 1.0, 2.0], "stress_GPa": [-5.02, -2.41, 0.0, 2.2, 4.2], "volume_change_per_unit_strain": 0.73, "lowest_form": {"mean_distance_from_Zn_to_its_4_nearest_O_Å": [2.0, 2.015, 2.031, 2.047, 2.063], "mean_distance_from_an_empty_site_of_La_to_its_neighbours_Å": [2.77, 2.787, 2.804, 2.824, 2.841]}, "saddle": {"mean_distance_from_Zn_to_its_4_nearest_O_Å": [null, null, 2.011, 2.022, 2.033], "mean_distance_from_an_empty_site_of_La_to_its_neighbours_less_any_that_has_left_its_site_Å": [null, null, 2.76, 2.779, 2.797]}, "barrier_eV": [null, null, 1.385, 1.472, 1.508]}, "uniaxial_stress_along_[1 0 0]_unless_another_is_named": {"strain_%": [-1.0, 0.0, 1.0], "stress_GPa": [-0.89, 0.0, 0.87], "volume_change_per_unit_strain": 0.14, "lowest_form": {"direction": ["[1 1 0]", null, "[1 0 0]"], "mean_distance_from_Zn_to_its_4_nearest_O_Å": [2.028, 2.031, 2.033], "mean_distance_from_an_empty_site_of_La_to_its_neighbours_Å": [2.802, 2.804, 2.81]}, "saddle": {"direction": ["[0 1 0]", null, "[1 1 0]"], "mean_distance_from_Zn_to_its_4_nearest_O_Å": [2.013, 2.011, 2.015], "mean_distance_from_an_empty_site_of_La_to_its_neighbours_less_any_that_has_left_its_site_Å": [2.761, 2.76, 2.767]}, "barrier_eV": [1.336, 1.385, 1.381]}}, "run_times": ["r²SCAN relaxation and search for lower states of the perfect supercell, in the DFT code (120 atoms): 177 s on 8 vCPUs (AMD EPYC).", "r²SCAN relaxation and search for lower states, in the DFT code (119 atoms): 674 s on 8 vCPUs (Intel Xeon).", "r²SCAN relaxations and searches for lower states under strain of the perfect supercell, in the DFT code, 5 runs (120 atoms): 315 to 698 s each on 8 vCPUs (AMD EPYC).", "r²SCAN relaxations and searches for lower states under strain, in the DFT code (119 atoms): 4,469 s on 8 vCPUs (Intel Xeon).", "r²SCAN saddle search and search for lower states, in the DFT code (119 atoms): 941 s on 8 vCPUs (Intel Xeon).", "r²SCAN saddle searches and searches for lower states under strain, in the DFT code (119 atoms): 4,328 s on 8 vCPUs (Intel Xeon).", "HSE06 relaxation and search for lower states of the perfect supercell, in the DFT code (120 atoms): 48 s on one H200.", "HSE06 relaxation and search for lower states, in the DFT code (119 atoms): 33 s on one H100.", "HSE06 saddle search and search for lower states, in the DFT code (119 atoms): 94 s on one H100.", "PBEsol relaxation and search for lower states of the perfect supercell, in the DFT code (120 atoms): 154 s on 8 vCPUs (AMD EPYC).", "PBEsol relaxation and search for lower states, in the DFT code (119 atoms): 289 s on 8 vCPUs (Intel Xeon).", "PBEsol saddle search and search for lower states, in the DFT code (119 atoms): 145 s on 8 vCPUs (AMD EPYC).", "DD-r²SCAN relaxation and search for lower states of the perfect supercell, in the DFT code (120 atoms): 39 s on one H200.", "DD-r²SCAN relaxation and search for lower states, in the DFT code (119 atoms): 40 s on one H100.", "DD-r²SCAN saddle search and search for lower states, in the DFT code (119 atoms): 119 s on one H100."]}